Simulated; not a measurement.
{"formula": "KTl2TaBr8", "space_group": "P-1", "property": "one free layer's structure and bands, and the energy to peel it off the crystal", "method": {"name": "r²SCAN+rVV10, with HSE06 for the gap that is marked so", "program": "dft", "known_error": "In our tests its exfoliation energies lay within the wide scatter of measurements for three crystals and 35% under the one measurement for a fourth, the gaps of 11 monolayers were on average a fifth narrower than tunnelling spectra give on a substrate (which itself narrows them), and the ionisation energies of three dichalcogenides were within 0.15 eV of the usual values on a substrate, so that with the narrow gaps their affinities came out 0.4 to 0.6 eV too large, while wide-gap BN's ionisation energy was 1.5 eV too small. Those tests were all without HSE06."}, "notes": ["Here k is in the reciprocal vectors of the layer's cell.", "The layer's other figures leave out spin–orbit coupling.", "The shortest contact between the crystal's layers is Br–Br.", "The layer was relaxed with about 14 Å of vacuum between its images, keeping its symmetry, and wasn't tested for distortions or unstable vibrations. Its cell is converged to about 0.3% by its stress, with any steps made between relaxations in fixed cells.", "The space group and the ground state are the bulk crystal's, as are the sizes of the errors in the later notes, though their warnings about the method hold for the layer too.", "The remaining notes are on the crystal's structure and ground state.", "The gap of a halide in r²SCAN+rVV10 is typically 25 to 35% too narrow, by our tests.", "With spin–orbit coupling a gap in r²SCAN+rVV10 is usually too narrow, so it needn't be nearer the real one than the gap without."], "caution": "Some of these results are doubtful; see the notes after them.", "values": {"exfoliation_energy_meV_per_Å2": 12.3, "exfoliation_energy_meV_per_atom": 77, "layer_band_gap_eV": 1.42, "layer_gap_is_direct": null, "layer_least_direct_gap_eV": 1.49, "layer_least_direct_gap_at": "k = (0.5, −0.5)", "layer_band_gap_hse06_eV": 1.94, "layer_band_gap_with_spin_orbit_eV": 1.34, "layer_ionisation_energy_eV": 6.34, "layer_electron_affinity_eV": 4.92, "layer_magnetic_order": "none", "layer_thickness_between_outermost_nuclei_Å": 3.26, "layer_strain_when_freed_percent": {"least": -4.4, "greatest": 2.0}, "layer_spacing_in_the_crystal_Å": 5.44, "shortest_contact_between_layers_Å": 3.56}, "structure": {"free_layer": {"layer_group_in_its_standard_setting": "p-1", "cell": {"a": 8.094, "b": 9.022, "gamma": 91.76}, "columns": ["element", "x", "y", "height_Å"], "atoms": [["K", 0.0, 0.0, 0.0], ["Tl", 0.5044, 0.759, -0.53], ["Tl", 0.4956, 0.241, 0.53], ["Ta", 0.0, 0.5, 0.0], ["Br", 0.9007, 0.6926, -1.63], ["Br", 0.3415, 0.0342, -1.519], ["Br", 0.242, 0.4573, -1.484], ["Br", 0.8329, 0.3037, -1.281], ["Br", 0.1671, 0.6963, 1.281], ["Br", 0.758, 0.5427, 1.484], ["Br", 0.6585, 0.9658, 1.519], ["Br", 0.0993, 0.3074, 1.63]], "relaxed_in": "r²SCAN+rVV10"}, "bulk_crystal": {"cell": {"a": 6.785, "b": 7.383, "c": 8.923, "alpha": 74.48, "beta": 78.3, "gamma": 72.68}, "sites": [["K", "1a", 0, 0, 0], ["Tl", "2i", 0.4153, 0.4304, 0.271], ["Ta", "1b", 0, 0, 0.5], ["Br", "2i", 0.0634, 0.7209, 0.7405], ["Br", "2i", 0.0751, 0.2309, 0.6335], ["Br", "2i", 0.3724, 0.9042, 0.39], ["Br", "2i", 0.4849, 0.7601, 0.0014]], "relaxed_in": "r²SCAN+rVV10", "starting_structure": "a calculated one from the Alexandria database"}}, "ground_state": {"method": "r²SCAN+rVV10", "program": "dft", "energy_above_hull_meV_per_atom": 55, "magnetic_order": "none"}, "notes_on_the_results": {"notes": ["The layer's gap comes out indirect, with its valence top at k = (0.5, −0.5) and its conduction bottom at Γ, but by under 0.1 eV, too little for the method to settle.", "In HSE06, by the DFT code, at the same positions and without spin–orbit coupling, the layer's gap is 1.94 eV, direct or nearly so. The crystal's gap in HSE06 is 1.79 eV.", "In the DFT code's r²SCAN+rVV10, the layer's gap is 1.34 eV with spin–orbit coupling and 1.42 eV without.", "The remaining notes are on the crystal's structure and ground state.", "The crystal's relaxation moved far from the starting structure."]}, "run_times": {"this_property": ["r²SCAN+rVV10 single point, 11 runs (12 atoms, 45 k-points): 8 to 19 s each on 16 vCPUs (Intel Xeon), summing to 1.9 min.", "r²SCAN+rVV10 single point, 3 runs (12 atoms, 9 k-points, cell with vacuum): 33 to 35 s each on 4 vCPUs (Intel Xeon), summing to 1.7 min.", "r²SCAN+rVV10 relaxation in a fixed cell, 8 runs (12 atoms, 9 k-points, cell with vacuum): from 13 s to 37 s (both of those: 5 steps) on 16 vCPUs (Intel Xeon), summing to 2.8 min.", "r²SCAN+rVV10 single point with band energies, 4 runs (12 atoms, cell with vacuum): from 27 s (8 k-points, bands at 57 k-points) to 42 s (8 k-points, bands at 77 k-points) on 16 vCPUs (Intel Xeon), summing to 2.2 min.", "HSE06 single point with band energies, 2 runs (12 atoms): 23 s (4 k-points, bands at 5 k-points, cell with vacuum) and 25 s (48 k-points, bands at 2 k-points) on 32 vCPUs (Intel Xeon).", "r²SCAN+rVV10+SOC single point with band energies (12 atoms, 9 k-points, bands at 12 k-points, cell with vacuum): 33 s on 16 vCPUs (Intel Xeon).", "Together these used 2.5 vCPU-hours."]}}